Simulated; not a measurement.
{"formula": "Cd3ZnO4", "space_group": "Pmn2_1", "property": "lattice thermal conductivity", "of": {"temperature_K": 600}, "method": {"name": "the phonons' Boltzmann equation with three-phonon, four-phonon and isotope scattering, and wave-like tunnelling between branches, on forces from r²SCAN", "program": "The DFT code, phono3py 4.13 and FourPhonon 1.3, with our own scripts for the force constants", "known_error": "In our tests near 300 K, some in PBEsol, crystals that were too anharmonic for this method or had imaginary modes came out at 0.3 to 4 times the measured value."}, "notes": ["Cd and Zn are ordered here on sites with like surroundings, over which a real sample may mix them at random. The conductivity is the ordered model's. Scattering by disorder is left out, so the disordered alloy's may be several times lower, above all where it mixes unlike masses.", "An element's sites are numbered in the order in which the structure lists them.", "Wavevectors q are in the reciprocal axes of the conventional cell.", "The remaining notes are on the crystal's structure and ground state.", "The gap of an oxide of Zn, Cd, In or tetravalent Sn in r²SCAN is often half the real one."], "caution": "Some of these results are doubtful; see the notes after them.", "values": {"conductivity_W_per_m_K": null}, "structure": {"cell": {"a": 7.052, "b": 6.117, "c": 5.57}, "sites": [["Cd", "2a", 0, 0.1581, 0], ["Cd", "4b", 0.2477, 0.3307, 0.498], ["Zn", "2a", 0, 0.8292, 0.4963], ["O", "2a", 0, 0.1361, 0.6028], ["O", "2a", 0, 0.8259, 0.1433], ["O", "4b", 0.233, 0.6771, 0.6003]], "relaxed_in": "r²SCAN", "starting_structure": "a calculated one from the Alexandria database"}, "ground_state": {"method": "r²SCAN", "program": "dft", "energy_above_hull_meV_per_atom": 62, "magnetic_order": "none"}, "notes_on_the_results": {"notes": ["The conductivity isn't settled, since in displacements as large as thermal motion's at 600 K the cubic forces are 34.8% of the harmonic ones, and we trust force constants of the lattice at rest only up to 30%. Its phonons' widths are on average 3.3% of their frequencies. The fitted force constants give no imaginary phonon.", "The solution itself came to 3.09 W/(m K), as a mean over directions. That and the figures below may be far off, and count as no values. In our tests, crystals that were too anharmonic mostly came out at 0.4 to 0.9 times their measured conductivities, but CuI at 4 times. The force constants were fitted to the forces in 86 randomly displaced supercells, without the long-range forces of Born charges, for which the crystal's gap in r²SCAN is too narrow.", "By direction, the solution came to 3.01 W/(m K) along a, 2.62 along b and 3.65 along c.", "The heat capacity is 2.63 MJ/(m³ K). In displacements as large as classical thermal motion's, the cubic forces are 35% of the harmonic ones. The strongest bonds set that figure, which says little of a loosely held atom. Over all the modes, most of which carry little heat, the phonons' widths are on average 3.3% of their frequencies, and would be 2.2% without four-phonon scattering. Four-phonon collisions make 26% of the scattering of those that carry the heat.", "Half of the heat is carried by phonons below 52 cm⁻¹, and nine tenths below 127, in a spectrum that reaches 523 and whose widest gap runs from 209 to 327. Half is carried by free paths of over 11 nm, in modes that hold 2.0% of the heat capacity. Half is carried by phonons that are faster than 1.7 km/s, and half by those that live longer than 5.8 ps. These medians follow whichever modes still carry the heat, so more scattering can raise them.", "By frequency, 35% of the heat is carried below 40 cm⁻¹, and from there, in steps of 20 cm⁻¹, the shares are 22, 16, 9, 6, 3, 3 and 0%, with 5% above 180. By branch, counted from the lowest at each wavevector, the first 6 carry 14, 17, 20, 5, 3 and 3%, and the other 42 together 37%.", "These are the 8 modes with the largest shares of the heat on this mesh of 441 wavevectors, each with its number of equivalent wavevectors, its frequency, speed and lifetime, and their joint share: branch 3 at q = (1/7, 0, 0), ×2, 32 cm⁻¹, 4.7 km/s, 29 ps, 3.2%; branch 3 at q = (0, 0, 1/9), ×2, 30 cm⁻¹, 4.6 km/s, 30 ps, 3.1%; branch 3 at q = (1/7, 0, 1/9), ×4, 44 cm⁻¹, 4.5 km/s, 17 ps, 3.0%; branch 3 at q = (0, 1/7, 0), ×2, 36 cm⁻¹, 4.6 km/s, 23 ps, 3.0%; branch 3 at q = (0, 1/7, 1/9), ×4, 48 cm⁻¹, 4.5 km/s, 11 ps, 2.2%; branch 3 at q = (1/7, 1/7, 0), ×4, 48 cm⁻¹, 4.1 km/s, 11 ps, 1.7%; branch 4 at q = (1/7, 1/7, 1/9), ×8, 58 cm⁻¹, 3.4 km/s, 6.8 ps, 1.3%; branch 2 at q = (1/7, 1/7, 1/9), ×8, 23 cm⁻¹, 1.7 km/s, 21 ps, 1.0%. The modes nearest Γ also stand for the longer waves that the mesh misses, so their shares, and those of the lowest frequencies, depend on the mesh. The four-phonon rates are sampled at random, so the lifetime and share of a mode that is scattered mostly that way can be far off.", "It would be 36% higher without four-phonon scattering, 1% higher with one isotope of each element, and 3% lower by relaxation times, which treat every collision as resisting the flow. Tunnelling between modes gives 11% of it, or 0.34 W/(m K), which is left out of the shares of the heat above. Our own correction for the longest sound waves, which phono3py's mesh samples poorly, gives 10% of the conductivity. In grains of 100 nm, whose walls scatter every phonon, it is 2.53 W/(m K), or 82% as much. Of the heat in those grains, tunnelling aside, half is carried below 61 cm⁻¹ and nine tenths below 139, and the lowest three branches carry 42%. With the bulk crystal's tunnelling, the conductivity within such a grain is 2.41 W/(m K) along a, 2.16 along b and 3.02 along c. Tunnelling isn't calculated again for the mean values without four-phonon scattering, with one isotope of each element and in grains, but is held at 0.34 W/(m K).", "By the fitted force constants, the lowest optical mode at Γ is 50 cm⁻¹, moving the atoms mostly along a, with 87% of its kinetic energy on Cd (78% on Cd2); and the lowest mode of the waves that double the cell, at q = (0, 1/2, 0), is 34 cm⁻¹, moving the atoms mostly along a, with 77% of its kinetic energy on Cd (53% on Cd2 and 24% on Cd1), 12% on O and 11% on Zn. Under 40 cm⁻¹ the fit can be off by tens of cm⁻¹, and can hide a weak instability.", "A separate calculation of its harmonic spectrum, by frozen waves, found no imaginary mode at its own wavevectors."]}, "run_times": {"this_property": ["Drawing of randomly displaced supercells: 2 s on 4 vCPUs (AMD EPYC).", "r²SCAN single point, 42 runs: from 49 s (48 atoms, 3×3×3 k-mesh) to 8.6 min (80 atoms, 24 k-points) on 4 vCPUs, summing to 1.7 h.", "r²SCAN single point, 9 runs: from 3 s (64 atoms, 18 k-points) to 4 s (48 atoms, 80 k-points) on one H100 GPU, summing to 32 s.", "r²SCAN single point, 39 runs: from 15 s (48 atoms, 24 k-points) to 2.0 min (80 atoms, 30 k-points) on 16 vCPUs, summing to 30 min.", "phono3py and FourPhonon, phonon Boltzmann transport with three-phonon scattering and randomly sampled four-phonon processes, after a fit of force constants to given forces (16 atoms, 441 three-phonon q-points): 2.8 min on 16 vCPUs (Intel Xeon).", "Together these used 15 vCPU-hours and 32 s of an H100."]}}